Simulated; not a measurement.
{"formula": "Al7S10", "space_group": "R32", "property": "band gap under pressure", "method": {"name": "r²SCAN, from cells of slightly less and more volume with the shape and atoms relaxed, at 0 K", "program": "dft", "known_error": "In our tests of r²SCAN on nine mostly stiff crystals without moments, the gap's dE/d ln V was on average 1.0 eV from the measured one and its dE/dP 7 meV per GPa, though a soft crystal's error per GPa can be many times that."}, "notes": ["The remaining notes are on the crystal's structure and ground state.", "The gap in r²SCAN is typically 20 to 30% too narrow, by our tests."], "values": {"gap_slope_with_pressure_meV_per_GPa": 77.8, "gap_slope_with_log_volume_eV": -1.96, "least_direct_gap_slope_with_log_volume_eV": -1.9, "hydrostatic_bulk_modulus_GPa": 25.2}, "structure": {"cell": {"a": 12.859, "c": 16.184}, "sites": [["Al", "6c", 0, 0, 0.0795], ["Al", "18f", 0.0087, 0.5931, 0.7491], ["Al", "18f", 0.0771, 0.8832, 0.273], ["S", "6c", 0, 0, 0.3213], ["S", "9d", 0.4255, 0, 0], ["S", "9e", 0.8112, 0, 0.5], ["S", "18f", 0.0325, 0.5694, 0.387], ["S", "18f", 0.0694, 0.1884, 0.135]], "relaxed_in": "r²SCAN", "starting_structure": "a guess, made by putting other elements into another crystal's structure, and relaxing or resizing it with learned potentials"}, "ground_state": {"method": "r²SCAN", "program": "dft", "energy_above_hull_meV_per_atom": 10, "band_gap_eV": 3.09, "magnetic_order": "none"}, "notes_on_the_results": {"notes": ["With 2% less and more volume (steps of 0.02 in ln V), and the shape and atoms relaxed, the pressure changes by +0.53 and −0.48 GPa, which is a bulk modulus of 25.2 GPa. Each 1% of volume changes a by 0.39% and c by 0.22%.", "The r²SCAN gap changes by +39 meV when squeezed and by −40 meV when stretched, so dE/d ln V is −1.96 eV and dE/dP is 77.8 meV per GPa.", "The least direct gap changes by +38 meV when squeezed and by −39 meV when stretched, so its dE/d ln V is −1.90 eV and its dE/dP is 75.6 meV per GPa."]}, "run_times": {"this_property": ["r²SCAN relaxation in a fixed cell, 5 runs (34 atoms, 54 k-points): from 16 s (1 step) to 46 s (6 steps) on 16 vCPUs (AMD EPYC), summing to 2.8 min.", "r²SCAN single point with band energies, 3 runs (34 atoms, 3×3×3 k-mesh): from 15 s (bands at 10 k-points) to 19 s (bands at 11 k-points) on 16 vCPUs (AMD EPYC), summing to 51 s.", "Together these used 58 vCPU-minutes."]}}